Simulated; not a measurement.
{"formula": "PtC6N4H12Cl2", "space_group": "P-1", "property": "band gap", "method": {"name": "HSE06, without phonons or spin–orbit coupling, but for the values that name the coupling", "program": "dft", "known_error": "In our tests on crystals of molecules or rare-gas atoms, HSE06's gap was 2 to 4.6 eV narrower than our G₀W₀'s and 3.8 narrower than one measured band gap, though 0.3 above one edge of absorption."}, "notes": ["If this gap lies between the filled and the empty d levels of Pt, excitations within that shell can absorb light far below it.", "HSE06's band edges were sought on its k-mesh, at points where the ground state's bands lie at or near their edges, and where its own levels pointed to a narrower gap. So a place that symmetry doesn't fix is usually taken from those bands, and is only rough.", "The change that spin–orbit coupling makes to the gap is from HSE06 made self-consistent with it.", "Coordinates of k are in the reciprocal axes of the conventional cell."], "structure": {"cell": {"a": 5.398, "b": 7.2, "c": 7.605, "alpha": 115.34, "beta": 91.81, "gamma": 93.73}, "sites": [["Pt", "1a", 0, 0, 0], ["C", "2i", 0.3111, 0.1831, 0.7674], ["C", "2i", 0.3111, 0.2122, 0.4682], ["C", "2i", 0.3283, 0.6331, 0.281], ["N", "2i", 0.189, 0.1299, 0.8632], ["N", "2i", 0.4391, 0.2324, 0.6497], ["H", "2i", 0.2238, 0.3527, 0.4908], ["H", "2i", 0.2417, 0.6498, 0.1579], ["H", "2i", 0.1699, 0.0823, 0.417], ["H", "2i", 0.2059, 0.6799, 0.4013], ["H", "2i", 0.3642, 0.4723, 0.2367], ["H", "2i", 0.448, 0.1833, 0.359], ["Cl", "2i", 0.1844, 0.6995, 0.8286]], "relaxed_in": "r²SCAN+rVV10", "starting_structure": "a measured one from the Crystallography Open Database"}, "values": {"band_gap_eV": 4.36, "gap_type": "indirect", "valence_top_at": "near k = (0.13, 0.14, −0.35)", "conduction_bottom_at": "near k = (0.31, −0.45, 0.18)", "least_direct_gap_eV": 4.45, "least_direct_gap_at": "near k = (0.12, 0.3, −0.34)", "band_gap_with_spin_orbit_eV": 4.29, "least_direct_gap_with_spin_orbit_eV": 4.37}, "ground_state": {"method": "r²SCAN+rVV10", "program": "dft", "energy_above_hull_meV_per_atom": 294, "band_gap_eV": 3.08, "band_gap_with_spin_orbit_eV": 2.99, "magnetic_order": "none"}, "run_times": {"this_property": ["HSE06 single point with band energies, 2 runs (25 atoms): 12 s (18 k-points, bands at 4 k-points) and 19 s (24 k-points, bands at 9 k-points) on 16 vCPUs (Intel Xeon).", "HSE06+SOC single point with band energies (25 atoms, 18 k-points, bands at 4 k-points): 2.5 min on 16 vCPUs (Intel Xeon).", "Together these used 48 vCPU-minutes."]}}